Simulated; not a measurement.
{"property": "how strain changes a point defect's energies", "host": "rock-salt ZrN", "formula": "ZrN", "defect": "Li on a site of Zr", "symbol": "Li_Zr", "method": "Plane-wave PAW DFT, in a supercell of 128 sites with 6×6×6 k-points, Methfessel–Paxton smearing of 0.2 eV and the defect's own symmetry, at 0 K and without vibrations, dispersion or spin–orbit coupling. It started on that site and was rattled and relaxed, and no other site was searched. PBEsol relaxed the atoms to 0.005 eV/Å without strain, and to 0.01 at each strain of the series. r²SCAN and RPBE each moved the atoms again, without strain. Each method has its own lattice and elastic constants, and its cutoff's middle is 510 eV in PBEsol, 570 eV in r²SCAN and 510 eV in RPBE. Each relaxed cell was searched for lower electronic states of that symmetry. A strained one starts from the unstrained structure and magnetic order, so another form may come lower under strain. Dipoles come from the stress less the perfect supercell's, averaged over the defect's own symmetry.", "known_error": "On about 4×4×4 k-points the main method (PBEsol, or RPBE in Fe, Co and Ni) missed 63 measured volumes of solutes and vacancies in elemental metals by just over 25% of their mean size on average, with every clear sign right, which narrowly fails a mark that was set beforehand. It was worst in iron and for both vacancies that were checked, whose contractions came out about twice the measured ones. No compound was checked. The series' departures from straight lines depend on the k-mesh, and are unsure.", "definitions": "Strain and stress are positive in tension. The conventional cell's a lies along x and its b in the plane of x and y, and tensors are listed as xx, yy, zz, yz, xz and xy. The elastic dipole is minus the formation energy's slope in the strain, with the atoms' chemical potentials fixed. The relaxation volume is that energy's slope in the pressure, where 1 Å³ is 6.24 meV/GPa. It's the crystal's change of volume at a fixed number of sites. An atom's listed neighbours are only its nearest, and may leave out bonds that are over about a tenth longer. Under biaxial strain the crystal is a film on the named plane with a free face, and under uniaxial stress a bar along the named direction with free sides, both by linear elasticity.", "notes": [], "host_crystal": {"space_group": "Fm-3m", "a_b_c_Å": {"PBEsol": [4.552, 4.552, 4.552], "r²SCAN": [4.586, 4.586, 4.586], "RPBE": [4.619, 4.619, 4.619]}, "volume_per_atom_Å3": {"PBEsol": 11.79, "r²SCAN": 12.06, "RPBE": 12.32}, "bulk_modulus_GPa": {"PBEsol": 269, "r²SCAN": 262, "RPBE": 237}, "elastic_constants_in_PBEsol_GPa": {"C11": 582, "C12": 112, "C44": 124}}, "structure_in_PBEsol": {"point_group_within_0.04_Å": "m-3m", "in_words": "One Li has 6 N at 2.29 Å, and lies on a site of Zr, which in the perfect crystal has 6 neighbours at a mean 2.28 Å.", "nearest_atoms_Å": ["Li 0.00 0.00 0.00", "N 2.29 0.00 0.00", "N 0.00 0.00 -2.29", "N 0.00 0.00 2.29", "N 0.00 -2.29 0.00", "N 0.00 2.29 0.00", "N -2.29 0.00 0.00"]}, "Bader_charges_and_volumes_in_PBEsol": "Li +0.88 e and 3.1 Å³; the perfect host's N -1.87 e and 12.0 Å³; the perfect host's Zr +1.87 e and 11.6 Å³", "elastic_dipole_eV": {"PBEsol": [-5.3, -5.3, -5.3, 0.0, 0.0, 0.0], "r²SCAN": [-5.5, -5.5, -5.5, 0.0, 0.0, 0.0], "RPBE": [-4.9, -4.9, -4.9, 0.0, 0.0, 0.0]}, "relaxation_volume_Å3": {"PBEsol": -3.2, "r²SCAN": -3.4, "RPBE": -3.3}, "slopes_of_the_formation_energy": {"meV_per_%_of_biaxial_strain": {"(0 0 1)": {"PBEsol": 85, "r²SCAN": 87, "RPBE": 77}}, "meV_per_%_of_strain_under_uniaxial_stress": {"[1 0 0]": {"PBEsol": 36, "r²SCAN": 36, "RPBE": 32}}}, "agreement_of_the_methods": "Each of the defect's volumes and slopes has 3 methods. Of the 3 that aren't close to zero, they agree on every sign, and their range is a median 11% of the largest size.", "series_in_PBEsol": {"hydrostatic_pressure": {"volume_change_%": [-1.5, 0.0, 1.5], "pressure_GPa": [4.17, 0.0, -3.89], "defect": {"change_in_formation_energy_meV": [-85, 0, 74], "mean_distance_from_Li_to_its_6_nearest_N_Å": [2.276, 2.293, 2.311]}}, "biaxial_strain_on_(0 0 1)": {"strain_%": [-2.0, -1.0, 0.0, 1.0, 2.0], "stress_GPa": [-14.84, -6.95, 0.0, 6.1, 11.43], "volume_change_per_unit_strain": 1.61, "defect": {"change_in_formation_energy_meV": [-240, -103, 0, 68, 107], "mean_distance_from_Li_to_its_6_nearest_N_Å": [2.256, 2.274, 2.293, 2.312, 2.332]}}, "uniaxial_stress_along_[1 0 0]": {"strain_%": [-1.0, 0.0, 1.0], "stress_GPa": [-5.77, 0.0, 5.15], "volume_change_per_unit_strain": 0.68, "defect": {"change_in_formation_energy_meV": [-46, 0, 28], "mean_distance_from_Li_to_its_6_nearest_N_Å": [2.285, 2.293, 2.301]}}}, "run_times": ["PBEsol relaxation, in the DFT code (128 atoms): 110 s on 32 vCPUs (Intel Xeon).", "PBEsol relaxation and search for lower states of the perfect supercell, in the DFT code (128 atoms): 114 s on 32 vCPUs (Intel Xeon).", "PBEsol relaxation and search for lower states, in the DFT code (128 atoms): 295 s on 32 vCPUs (AMD EPYC).", "PBEsol relaxations and searches for lower states under strain of the perfect supercell, in the DFT code, 3 runs (128 atoms): 236 to 870 s each on 32 vCPUs (AMD EPYC, Intel Xeon).", "PBEsol relaxations and searches for lower states under strain, in the DFT code, 3 runs (128 atoms): 389 to 905 s each on 32 vCPUs (AMD EPYC).", "r²SCAN relaxation and search for lower states of the perfect supercell, in the DFT code (128 atoms): 167 s on 32 vCPUs (Intel Xeon).", "r²SCAN relaxation and search for lower states, in the DFT code (128 atoms): 415 s on 32 vCPUs (AMD EPYC 9755).", "RPBE relaxation and search for lower states of the perfect supercell, in the DFT code (128 atoms): 165 s on 32 vCPUs (Intel Xeon).", "RPBE relaxation and search for lower states, in the DFT code (128 atoms): 173 s on 32 vCPUs (AMD EPYC)."]}